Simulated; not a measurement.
{"formula": "YRhGa2", "space_group": "Cmcm", "property": "optical response and colour of a metal", "method": {"name": "r²SCAN", "program": "dft", "known_error": "In our tests on 21 metals, its reflectance near 633 nm missed the measured one by 4 percentage points in the median, but by 19 to 28 in copper, TiN and AuAl₂, and in an earlier test by 38 in VN."}, "notes": ["The spectrum is that of independent particles, without local fields or spin–orbit coupling. The free electrons' damping isn't calculated, but taken as 0.1 eV. The transitions between bands are smeared by 0.1 eV, and their lifetimes, which would smooth peaks and dips, are left out.", "A reflectance is a flat surface's at normal incidence, and the colour is that of its mirror reflection in daylight. They and ε are means over polarisations. The film is free-standing and has that mean ε, and the sunlight is AM1.5G. The sphere is far smaller than the wavelength, and a value for a range is a mean over photon energy.", "The lowest plasmon is taken as the first energy at which ε₁ rises through zero with an ε₂ under 2, or under 5 if that zero is sharp. The strongest peak of energy loss can lie far higher. Over 8 eV ε₁ often grazes zero, so the plasmon can be many eV wide, and another zero could have counted. Its energy hasn't been tested against measurement."], "values": {"unscreened_plasma_energy_of_free_electrons_eV": 4.79, "least_unscreened_plasma_energy_over_polarisations_eV": 4.48, "polarisation_of_plasmon_and_onset": "along a", "lowest_plasmon_eV": 14.62, "interband_onset_eV": null, "reflectance_percent": {"450 nm": 47, "550 nm": 50, "633 nm": 56, "650 nm": 55}, "permittivity_at_633_nm": {"ε1": -2.2, "ε2": 18}, "interband_ε2": {"0.5 eV": 45, "0.75 eV": 39, "1 eV": 26, "1.25 eV": 18, "1.5 eV": 16, "2 eV": 17, "3 eV": 11, "5 eV": 9.5}, "plasmonic_quality_−ε1/ε2_at_633_nm": 0.12, "colour_CIELAB": {"L*": 77, "a*": 4, "b*": 5, "C*": 6}, "sunlight_absorbed_by_an_opaque_piece_percent": 42, "daylight_through_a_10_nm_film_percent": 32, "width_of_hyperbolic_range_eV": 0.0, "absorption_of_a_small_sphere_in_water_um2_per_um3": {"400 to 700 nm": 20, "700 to 1350 nm": 6.6}, "mean_interband_ε2_from_800_to_2500_nm": 27}, "structure": {"cell": {"a": 4.31, "b": 10.047, "c": 6.677}, "sites": [["Y", "4c", 0, 0.0803, 0.25], ["Rh", "4c", 0, 0.7967, 0.25], ["Ga", "8f", 0, 0.3636, 0.0558]], "relaxed_in": "r²SCAN", "starting_structure": "a calculated one from the Alexandria database"}, "ground_state": {"method": "r²SCAN", "program": "dft", "energy_above_hull_meV_per_atom": 22, "magnetic_order": "none"}, "notes_on_the_results": {"notes": ["The free electrons' plasma energy is 4.79 eV (5.3 along a, 4.5 along b and 4.6 along c). The plasmon is given for light polarised along a, where the crystal conducts best. That polarisation's ε₁ first rises through zero at 2.89 eV, but with an ε₂ of 6.4 that is too damped to count as a plasmon. The lowest zero that is sharp, or has little loss, is the plasmon at 14.62 eV.", "For light polarised along a, the ε₂ of the transitions between bands is already over 1 at 0.3 eV, the lowest energy that is looked at, so no onset is given. A clear window, in which it stays under 1 just above the plasmon, is looked for only where the plasmon lies under 5 eV.", "At 633 nm, by axis, ε is −5.6 + 14i along a, 4.7 + 21i along b and −5.6 + 18i along c. Depending on the polarisation, it reflects 57% along a, 51% along b and 59% along c, a contrast of 8 points.", "The absorption of a small sphere of it in water has no strong, clear peak between 0.5 and 5 eV, but rises to 56 μm² per μm³ by 5 eV. The sphere's plasmon needs ε₁ near −3.5 and a small ε₂.", "From 1.32 eV to 5.05 eV, ε₁ is negative for one polarisation and positive for another, and that is the widest of several such stretches. But to count as hyperbolic it has to be larger in size than ε₂ in both, and no such range is 0.05 eV wide. Within that stretch it comes nearest at 1.56 eV, where ε is −8.7 + 14i along a, 7.4 + 16i along b and −2.9 + 22i along c."]}, "run_times": {"this_property": ["r²SCAN single point with independent-particle optics (8 atoms, 480 k-points, 240-point k-mesh for the optics, 119 bands, k·p interpolation between the k-points): 90 s on 4 vCPUs (AMD EPYC)."]}}